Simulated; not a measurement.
{"formula": "HfGeO4", "space_group": "I4_1/a", "property": "electric field gradients and quadrupole couplings", "method": {"name": "r²SCAN", "program": "our DFT code", "known_error": "In our tests on 74 crystals, 83 quadrupole couplings of various elements lay typically 10% from the measured ones, and within 25% four times in five, though small ones can be far off."}, "notes": ["The gradients are for atoms at rest. Vzz is the tensor's principal value of largest size. A coupling is the size of eQVzz/h, for the isotope's tabulated quadrupole moment Q (Stone, IAEA, INDC(NDS)-0833, 2021).", "Spin–orbit coupling is left out, which can move the gradients at and beside Hf. In our tests it moved some heavy elements' by next to nothing, and Bi's in Bi₂Se₃ by over half.", "The remaining notes are on the crystal's structure and ground state.", "The gap in r²SCAN is typically 20 to 30% too narrow, by our tests."], "structure": {"origin_choice": 2, "cell": {"a": 4.854, "c": 10.52}, "sites": [["Hf", "4a", 0, 0.25, 0.125], ["Ge", "4b", 0, 0.25, 0.625], ["O", "16f", 0.1725, 0.0182, 0.2933]], "relaxed_in": "r²SCAN", "starting_structure": "a measured one from the Crystallography Open Database"}, "values": {"sites": {"Hf": {"Vzz_1e21_V_per_m2": 2.93, "asymmetry": 0.0, "isotope": "177Hf", "quadrupole_coupling_size_MHz": 239, "highest_NQR_line_MHz": 51.2}, "Ge": {"Vzz_1e21_V_per_m2": 8.31, "asymmetry": 0.0, "isotope": "73Ge", "quadrupole_coupling_size_MHz": 39.4, "highest_NQR_line_MHz": 6.56}, "O": {"Vzz_1e21_V_per_m2": 9.18, "asymmetry": 0.56, "Vzz_axis": "towards a neighbouring Ge", "isotope": "17O", "quadrupole_coupling_size_MHz": 5.68, "highest_NQR_line_MHz": 1.62}}}, "ground_state": {"method": "r²SCAN", "program": "our DFT code", "energy_above_hull_meV_per_atom": 0, "magnetic_order": "none"}, "notes_on_the_results": {"notes": ["By Löwdin's projections, O's p orbital along the axis of Vzz holds 1.54 electrons, and the two across it 1.75 each on average. These counts move charge from anions to cations, so they compare only between sites with like neighbours, and to about 0.03 electron. They can explain a change of tens of percent in a gradient, but no smaller one.", "The remaining notes are on the crystal's structure and ground state.", "An estimate puts this formula's other structure higher. It rests on a stored DFT result in VASP's r²SCAN+D4, shifted by a fit to the scale of our DFT code's r²SCAN. Only the shift depends on a structure that a learned potential relaxed."]}, "run_times": {"this_property": ["Our DFT code, r²SCAN single point with electric field gradients (12 atoms, 432 k-points): 15 s on 4 vCPUs (Intel Xeon).", "Our DFT code, r²SCAN single point (12 atoms, 432 k-points): 13 s on 4 vCPUs (AMD EPYC).", "Together these used 1.9 vCPU-minutes."]}}